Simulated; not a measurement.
{"step": "Si–H → bare Si + H in a nearby bond", "site": "a dangling bond on Si, backed by two Si and one O", "place": "0.7 Å into the Si₀.₇₅Ge₀.₂₅ from interface 2, strained Si₀.₇₅Ge₀.₂₅(001) under SiO₂", "stack": "SiO₂ on strained Si₀.₇₅Ge₀.₂₅(001)", "series": ["H that leaves one passivated site, to end in a nearby bond (at H111, a dangling bond on Si, backed by two Si and one O) in a stack of SiO₂ on strained Si₀.₇₅Ge₀.₂₅(001), by the charge", "the step X–H → bare X + H in a nearby bond (X is the site's own atom), at the dangling bonds in a stack of SiO₂ on strained Si₀.₇₅Ge₀.₂₅(001)", "X–H → bare X + H in a nearby bond (X is the site's own atom), at the dangling bond that H111 leaves in a stack of SiO₂ on Si(001) (model 3), and in stacks of the same bonding, by the channel's share of Ge"], "model": "The clean cell has 208 atoms and is 10.9 × 10.9 Å in the plane. It repeats 18 Å of Si₀.₇₅Ge₀.₂₅ and 12 Å of amorphous SiO₂, with no vacuum. In the plane the Si₀.₇₅Ge₀.₂₅ has r²SCAN's lattice constant of Si (a = 5.444 Å). The alloy is ordered, but its atoms that bond to the film's anions are all Si, and so are those that bear H. Its band edges are those of a 16-atom cell of another order, which in r²SCAN lay within 0.06 eV (about 10% of the gap) of the mean of six random 64-atom ones. The film is one small, fully bonded network of about 2.2 g/cm³, which stands in for the glass. The channel's atoms with one, two and three bonds to O number 2, 5 and 2 at interface 1, and 2, 5 and 0 at interface 2. The cell has the bonds of a model of SiO₂ on Si(001). That is one of 48 networks that were annealed by switching bonds under a model of springs, with six H atoms on chosen sorts of site. The learned potential PET-MAD relaxed the lowest, and r²SCAN chose among eight for a low energy, a clean gap, a small field in the channel and a usual density. The cell was aged until 47 anneals and pushes with PET-MAD proposed nothing that r²SCAN put 0.01 eV lower. r²SCAN then relaxed its atoms and its period. A real interface has many local structures, and this is only one. The disorder of so small a cell leaves a built-in field of about 0.5 V/nm in the film, in HSE06, which shifts its levels with depth. The alloy's order has two planes of pure Si and two of half Ge in turn, which a trend with depth will follow. The three planes beside interface 2 have no Ge.", "method": "Plane-wave PAW DFT in our DFT code, with waves that fade out about a cutoff of 510 eV and end at 561, the one k-point (¼, ¼, ¼) and 0.01 eV of Gaussian smearing. A model of springs sketched routes for this step, with its possible partners and the sides from which they meet. A learned potential followed those, and proposed 4 routes. The meta-GGA r²SCAN took a single point at each one's top, and relaxed the ends of each, with all atoms free in a fixed lattice. It ran a climbing-image nudged elastic band of five inner images on 3 of them, and the one with about the lowest top is given, with a preference for the named bonds and for low ends. The screened hybrid HSE06 then relaxed that route's ends and band again. The values in the double range-separated hybrid HISS are single points on HSE06's structures. The values in the GGA RPBE are single points on r²SCAN's structures. The periodic images of each stage's fitted dipole are removed by this study's own model of layered dielectrics. Every functional's start, top and end were solved with a search for lower electronic states. This is one step at one site of one model, and another mechanism can be lower. The energies have no vibrations, tunnelling or temperature.", "known_errors": "Against 10 measured activation energies of H₂'s reaction with dangling bonds and of the H's loss, with zero-point terms, HSE06 was 0.35 eV off on average (16% of their size). That missed our marks, but beat predicting no change between like cases. The others' mean misses were: HISS 0.36 eV (17%), r²SCAN 0.39 eV (18%). At the Si and Ge of a channel, its barriers counted from H₂ in the gas were on average 0.33 eV too low (21%), and its energies to free an H atom 0.48 eV too high (18%). Some of the measured barriers count from H₂ dissolved in the oxide, which could move that first error by 0.1 eV (6%) either way. Those are all in Si, SiGe, SiC or SiO₂, and no other material's, passivant's or step's energy was checked. In 162 cases drawn at random, a wider search from another seed found a top over 0.1 eV lower in r²SCAN for 11, by up to 1.05 eV (65% of its barrier). In 124 cases, VASP's r²SCAN barrier on the same structures differed by 0.01 eV on average (0.9%).", "conventions": "The reaction energy is the end's less the start's. Each is this route's own local minimum, with the reactants or the products side by side, and their lowest form can lie well under it. Atoms keep their numbers in the clean stack, but for added ones and the site's own H, which follow those, and z runs across the layers. Each near atom is given in one periodic image, so a bond may cross the cell's edge. An IAO charge is an atom's charge in our DFT code's intrinsic atomic orbitals.", "bonds_in_HSE06": {"broken": ["Si1–H209", "Si4–Si10"], "formed": ["Si4–H209", "Si10–H209"]}, "barrier_eV": {"HSE06": 2.94, "HISS": 3.24, "r²SCAN": 2.86, "RPBE": 2.65}, "reverse_barrier_eV": {"HSE06": 0.76, "HISS": 0.84, "r²SCAN": 0.75, "RPBE": 0.68}, "reaction_energy_eV": {"HSE06": 2.18, "HISS": 2.4, "r²SCAN": 2.1, "RPBE": 1.97}, "agreement_of_the_functionals": {"spread_of_the_barrier": "0.59 eV, or 20% of HSE06's barrier", "all_give_the_reaction_energy_one_sign": true}, "paths": {"HSE06": {"distance_along_it_angstrom": [0.0, 0.88, 1.87, 2.6, 3.57, 4.41, 5.1], "uncorrected_energy_eV": [0.0, 0.18, 1.76, 1.93, 2.94, 2.32, 2.18], "lengths_angstrom": {"Si1–H209": [1.46, 1.45, 1.47, 1.65, 2.16, 2.82, 3.2], "Si4–Si10": [2.37, 2.36, 2.39, 2.36, 2.63, 3.12, 3.21], "Si4–H209": [4.43, 3.76, 2.97, 2.76, 1.88, 1.55, 1.55], "Si10–H209": [3.27, 2.93, 2.01, 1.62, 1.54, 1.66, 1.71]}}, "r²SCAN": {"distance_along_it_angstrom": [0.0, 0.88, 1.88, 2.58, 3.56, 4.39, 5.07], "uncorrected_energy_eV": [0.0, 0.19, 1.72, 1.85, 2.86, 2.24, 2.1], "lengths_angstrom": {"Si1–H209": [1.46, 1.45, 1.48, 1.63, 2.16, 2.82, 3.19], "Si4–Si10": [2.37, 2.36, 2.39, 2.36, 2.63, 3.12, 3.21], "Si4–H209": [4.45, 3.76, 2.99, 2.77, 1.88, 1.55, 1.55], "Si10–H209": [3.3, 2.93, 2.02, 1.64, 1.54, 1.66, 1.7]}}}, "hydrogen's_vibrations_in_r²SCAN": {"moving_atoms_with_all_others_held": ["H209"], "harmonic_modes_per_cm": {"start": [651, 779, 2310], "top": ["725i", 687, 1908], "end": [676, 726, 1916]}, "zero_point_energy_to_add_eV": {"barrier": {"H": -0.071, "D": -0.05}, "reverse_barrier": {"H": -0.045, "D": -0.032}, "reaction_energy": {"H": -0.026, "D": -0.018}}}, "rates": {"about": "Estimates as (kT/h) exp(−barrier/kT), with any zero-point term above, and with no entropy or tunnelling. They are for atoms that already lie as at that end, so the supply of a reactant isn't in them. A barrier under 0.15 eV has none, nor has a path with no top between its ends, or an end that is held or that lies over a dip. The isotope ratio is from the harmonic partition functions of the modes above. An error of 0.1 eV is a factor of 18 at 125 °C, and of 6 at 400 °C.", "forward at 125 °C": {"log10_per_second": {"HSE06": -23.4, "HISS": -27.2, "r²SCAN": -22.4, "RPBE": -19.7}, "spread_in_decades": 7.5, "rate_over_that_with_D_for_every_moving_H": 2.0}, "forward at 400 °C": {"log10_per_second": {"HSE06": -8.3, "HISS": -10.6, "r²SCAN": -7.7, "RPBE": -6.2}, "spread_in_decades": 4.4, "rate_over_that_with_D_for_every_moving_H": 1.7}, "reverse at 125 °C": {"log10_per_second": {"HSE06": 3.9, "HISS": 2.9, "r²SCAN": 4.0, "RPBE": 4.9}, "spread_in_decades": 2.0, "rate_over_that_with_D_for_every_moving_H": 1.6}, "reverse at 400 °C": {"log10_per_second": {"HSE06": 7.8, "HISS": 7.2, "r²SCAN": 7.9, "RPBE": 8.4}, "spread_in_decades": 1.2, "rate_over_that_with_D_for_every_moving_H": 1.5}}, "electrons_in_HSE06": {"gap of Si₀.₇₅Ge₀.₂₅, eV": 0.91, "start": {"iao_charges": {"H209": -0.11, "Si1": 0.69, "Si4": 1.08, "Si10": -0.15}}, "top": {"iao_charges": {"H209": 0.02, "Si1": 0.3, "Si4": 1.14, "Si10": 0.01}, "localised orbitals over the valence edge of Si₀.₇₅Ge₀.₂₅": [{"eV": -0.14, "spin": "both", "filling": 1.0, "largest_shares": {"Si1": 0.37, "Si9": 0.12, "O154": 0.07, "Si10": 0.06}}]}, "end": {"iao_charges": {"H209": -0.19, "Si1": 0.32, "Si4": 1.28, "Si10": 0.12}, "localised orbitals over the valence edge of Si₀.₇₅Ge₀.₂₅": [{"eV": -0.17, "spin": "both", "filling": 1.0, "largest_shares": {"Si1": 0.35, "Si10": 0.1, "Si9": 0.07, "O154": 0.06}}]}}, "ends_in_HSE06": {"start": [{"atom": "H209", "bonds_angstrom": {"Si1": 1.462}}, {"atom": "Si1", "bonds_angstrom": {"H209": 1.462, "O154": 1.637, "Si9": 2.332, "Si10": 2.345}, "bond_angles_degrees": [104.0, 106.2, 106.2, 108.1, 116.1, 116.6]}, {"atom": "Si4", "bonds_angstrom": {"O161": 1.639, "O205": 1.653, "Si10": 2.368, "Si15": 2.379}, "bond_angles_degrees": [107.5, 107.9, 109.0, 109.5, 110.3, 112.5]}, {"atom": "Si10", "bonds_angstrom": {"Si1": 2.345, "Si19": 2.363, "Si4": 2.368, "Si18": 2.371}, "bond_angles_degrees": [101.8, 104.2, 110.0, 111.3, 112.5, 115.8]}], "end": [{"atom": "H209", "bonds_angstrom": {"Si4": 1.551, "Si10": 1.707}, "bond_angles_degrees": [159.5]}, {"atom": "Si1", "bonds_angstrom": {"O154": 1.676, "Si10": 2.331, "Si9": 2.405}, "bond_angles_degrees": [82.5, 101.5, 106.2]}, {"atom": "Si4", "bonds_angstrom": {"H209": 1.551, "O161": 1.614, "O205": 1.622, "Si15": 2.345}, "bond_angles_degrees": [99.4, 101.3, 105.8, 112.6, 115.0, 119.6]}, {"atom": "Si10", "bonds_angstrom": {"H209": 1.707, "Si1": 2.331, "Si19": 2.345, "Si18": 2.36}, "bond_angles_degrees": [92.0, 92.2, 103.5, 113.4, 120.8, 122.3]}]}, "near_atoms_in_HSE06_angstrom": {"start": {"H209": [-1.03, 2.3, -0.87], "Si10": [-0.06, 0.1, 1.35], "Si4": [1.06, -1.5, 0.01], "Si1": [-1.59, 1.35, 0.09], "O161": [1.7, -0.79, -1.32], "O205": [-0.06, -2.62, -0.46], "O154": [-2.45, 0.26, -0.79], "Si19": [-1.41, -1.27, 2.72], "Si18": [1.33, 1.48, 2.69], "O187": [0.99, 3.04, -1.04], "Si120": [2.74, 0.14, -2.14], "Si129": [-3.28, -0.21, -2.08], "Si3": [-1.21, -3.72, -0.02], "Si133": [1.15, 2.73, -2.62], "Si15": [2.71, -2.61, 1.32], "Si9": [-2.83, 2.68, 1.55], "O178": [-0.3, 2.54, -3.3], "Si2": [1.53, 4.2, 0.01], "Si26": [0.0, 2.83, 4.08], "O189": [-3.96, 1.09, -2.79], "Ge25": [-2.76, 0.0, 4.21], "Si20": [1.33, -4.04, 2.64], "Si142": [-1.38, 3.48, -4.03], "O156": [-3.39, 4.37, -1.01], "Si6": [-4.33, 3.85, 0.22], "O207": [-1.8, 4.68, -3.05]}, "top, those over 0.1 Å from the start": {"H209": [0.0, 0.0, 0.0], "Si10": [-0.22, 0.23, 1.51], "Si1": [-1.49, 1.53, -0.31], "Si9": [-2.71, 2.62, 1.48]}, "end, those over 0.1 Å from the start": {"H209": [0.69, -0.62, 0.82], "Si10": [-0.41, 0.46, 1.55], "Si4": [1.23, -1.73, -0.11], "Si1": [-1.45, 1.49, -0.26], "O161": [1.75, -0.88, -1.37], "Si15": [2.79, -2.71, 1.35], "Si9": [-2.68, 2.6, 1.49]}}, "other_routes_in_r²SCAN": ["Its top lies 0.02 eV over the given one's.", "Its top lies 0.15 eV over the given one's."], "run_times": ["r²SCAN relaxation in our DFT code (208 atoms): 37 s on 16 vCPUs (AMD EPYC).", "r²SCAN single point with a search for lower states in our DFT code, 4 runs (208 atoms): 97 to 239 s each on 16 vCPUs (AMD EPYC, Intel Xeon).", "sketches of the reaction's routes from a model of springs: 3 s on 2 vCPUs (AMD EPYC).", "searches for saddles and their ends with a learned potential, and not DFT (208 atoms): 18 s on one shared H100.", "r²SCAN single point in our DFT code, 4 runs (208 atoms): 26 to 62 s each on 16 vCPUs (AMD EPYC, Intel Xeon).", "r²SCAN relaxation of a reaction's end in our DFT code, 8 runs (208 atoms): 38 to 198 s each on 16 vCPUs (AMD EPYC).", "r²SCAN elastic band in our DFT code, 3 runs (208 atoms): 413 to 633 s each on 16 vCPUs (AMD EPYC).", "HSE06 relaxation in our DFT code (208 atoms): 221 s on 16 vCPUs (AMD EPYC).", "HSE06 single point with a search for lower states in our DFT code (208 atoms): 34 s on one H100.", "HSE06 relaxation of a reaction's end in our DFT code, 2 runs (208 atoms): 12 to 14 s each on one H200.", "HSE06 elastic band in our DFT code (208 atoms): 63 s on one H200.", "HSE06 single point with a search for lower states in our DFT code, 3 runs (208 atoms): 26 to 27 s each on one H200.", "HISS single point with a search for lower states in our DFT code, 4 runs (208 atoms): 42 to 58 s each on one H200.", "RPBE single point with a search for lower states in our DFT code, 4 runs (208 atoms): 51 to 129 s each on 16 vCPUs (AMD EPYC, Intel Xeon).", "r²SCAN displacements of hydrogen in our DFT code, 3 runs (208 atoms): 105 to 181 s each on 16 vCPUs (AMD EPYC)."]}